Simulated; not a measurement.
{"conductor": "W (bcc)", "space_group": "Im-3m (229)", "shape": "a free-standing wire along [100]", "atoms_in_the_bare_cut's_repeat": "W9", "nominal_diameter_nm_at_r²SCAN's_lattice": 0.76, "series": ["The wires of W (bcc) along [100]", "Conductors' bare wires of about 0.8 nm in diameter"], "about": "The ballistic conductance counts the channels that are open along the current, with the atoms at rest. It's the most that this perfect periodic structure could pass, with ideal contacts, and isn't a resistivity: a real line conducts far less once it's longer than a mean free path, and roughness can scatter its surface's states most.", "method": "Plane-wave PAW DFT in VASP, in r²SCAN, PBEsol, RPBE and PBEsol+SOC, at 450 eV, with the datasets W_sv, about 11 Å of vacuum and no dipole correction. The structure is r²SCAN's, and in PBEsol and RPBE it's scaled evenly to that method's own bulk volume, without being relaxed again. PBEsol+SOC adds spin–orbit coupling to PBEsol's converged potential, without further self-consistency. The self-consistent run, which gives the work function, has a Gaussian smearing of 0.06 eV, and k-points that span 60 Å or more. In its fixed potential we took the bands and their slopes at 77 k-points in r²SCAN, on a mesh that is 4 times as fine near the Fermi level. Our own script then continued each level linearly across its cell of that mesh, found the chemical potential at 300 K, and averaged the number of open channels over the electrons' energies. The bulk's values are calculated likewise, along the same direction. The nominal diameter and cross-section are those of a cylinder that holds the conductor's atoms at the bulk's mean volume for an atom. The excess energy is at 0 K, over as much of the bulk crystal as its atoms make. 1 fΩ m² is 10⁻¹⁵ Ω m², and one quantum is 77.5 µS.", "structure_found_by": "Of the round cuts of about this diameter through the crystal, we took the one that breaks the fewest bonds for its girth, by a count of bonds and not by DFT. It keeps r²SCAN's bulk lattice along its axis, in the shortest repeat. PBEsol relaxed all its atoms, both as cut and from a shaken start with no symmetry. The shaken one ended no lower, to within 5 meV, so r²SCAN then relaxed the other. Longer repeats and other packings weren't searched, so it needn't be the lowest form, and a real wire might reconstruct or break up. r²SCAN's relaxation has 0.1 eV of smearing, and k-points that span 40 Å or more. With those it also tried a start with parallel moments and one with mixed signs. No moment of 0.1 μB stayed that lowers the cell by 3 meV, so the final runs start with no spin. r²SCAN was also searched again with its final run's settings, from parallel and mixed moments, and the lowest settled state is taken if it's over 3 meV lower, in that method alone and with no further relaxation.", "tests": "Our sums gave free electrons' exact conductance within 1% in one, two and three dimensions, but they can miscount at a node or a small gap, usually upwards, unless the mesh there is very fine. Several metals' bulk conductances are within about 1% of those that a second code, our DFT code, gave by another method, and CoSi's and CuAl2's within 3%. A finer mesh moved most tested bulks' by at most about 1%. In six wires, of Cu, Ru, Mo, NiAl, CoSi and NbAs, a cutoff of 600 eV, 5 Å more vacuum or denser k-points in the self-consistent run moved r²SCAN's conductance by at most 1.3%, its excess energy by 0.2% and its work function by 0.09 eV (2%). Two other settings matter more. ", "lab_check": "The conductance hasn't been checked against measurements. The work functions missed our check, on 24 clean faces of ten elements, in films of 1.5 nm or more, against Derry, Kern and Worth's recommended values (as arXiv:1902.07811 quotes them). On average r²SCAN's were 0.28 eV (5.9%) off, PBEsol's 0.20 eV (4.2%) and RPBE's 0.41 eV (8.7%), mostly too low, where our mark was 5%. Their changes between faces were 38 to 43% off, against a mark of 35%, though about 89% had the right sign.", "results": {"r²SCAN": {"ballistic_conductance_along": {"[100]": {"in_quanta_of_2e2_over_h": 12.9, "per_area_of_the_cross_section_per_fOhm_m2": 2.2, "the_bulk's_per_fOhm_m2": 0.875, "over_the_bulk's": 2.51, "quanta_with_the_chemical_potential_shifted_by_eV": {"-0.2": 10.0, "-0.1": 11.6, "+0.1": 11.2, "+0.2": 9.08}, "conductivity_over_the_bulk's_if_all_states_had_one_lifetime": 1.92}}, "density_of_states_at_the_chemical_potential_per_eV_and_atom_of_the_conductor": 1.26, "the_bulk's_density_of_states": 0.37, "work_function_eV": 4.25, "excess_energy_eV_per_atom": 1.962, "excess_energy_per_nominal_surface_J_m2": 3.74}, "PBEsol": {"lengths_scaled_by": 0.9949, "ballistic_conductance_along": {"[100]": {"in_quanta_of_2e2_over_h": 12.7, "per_area_of_the_cross_section_per_fOhm_m2": 2.2, "the_bulk's_per_fOhm_m2": 0.989, "over_the_bulk's": 2.22, "quanta_with_the_chemical_potential_shifted_by_eV": {"-0.2": 10.0, "-0.1": 12.2, "+0.1": 11.2, "+0.2": 10.5}, "conductivity_over_the_bulk's_if_all_states_had_one_lifetime": 1.77}}, "density_of_states_at_the_chemical_potential_per_eV_and_atom_of_the_conductor": 1.03, "the_bulk's_density_of_states": 0.442, "work_function_eV": 4.35, "excess_energy_eV_per_atom": 1.971, "excess_energy_per_nominal_surface_J_m2": 3.79}, "RPBE": {"lengths_scaled_by": 1.008, "ballistic_conductance_along": {"[100]": {"in_quanta_of_2e2_over_h": 12.8, "per_area_of_the_cross_section_per_fOhm_m2": 2.15, "the_bulk's_per_fOhm_m2": 0.901, "over_the_bulk's": 2.38, "quanta_with_the_chemical_potential_shifted_by_eV": {"-0.2": 9.5, "-0.1": 11.9, "+0.1": 11.2, "+0.2": 9.3}, "conductivity_over_the_bulk's_if_all_states_had_one_lifetime": 1.85}}, "density_of_states_at_the_chemical_potential_per_eV_and_atom_of_the_conductor": 1.12, "the_bulk's_density_of_states": 0.428, "work_function_eV": 4.15, "excess_energy_eV_per_atom": 1.738, "excess_energy_per_nominal_surface_J_m2": 3.26}, "PBEsol+SOC": {"lengths_scaled_by": 0.9949, "ballistic_conductance_along": {"[100]": {"in_quanta_of_2e2_over_h": 11.3, "per_area_of_the_cross_section_per_fOhm_m2": 1.96, "the_bulk's_per_fOhm_m2": 0.89, "over_the_bulk's": 2.2, "quanta_with_the_chemical_potential_shifted_by_eV": {"-0.2": 7.4, "-0.1": 8.91, "+0.1": 10.9, "+0.2": 9.79}, "conductivity_over_the_bulk's_if_all_states_had_one_lifetime": 1.63}}, "density_of_states_at_the_chemical_potential_per_eV_and_atom_of_the_conductor": 1.32, "the_bulk's_density_of_states": 0.411}}, "agreement_on_the_conductance_per_area": {"[100]": {"range_across_methods_as_percent_of_their_mean": 11, "it_is": "above the bulk's in every method"}}, "inside_the_wire": {"about": "In r²SCAN. The shares of the conductance along [100] weigh each state by its projections on the atoms' spheres, which favour d orbitals.", "a_bond_joins_atoms_of_the_ideal_cut_within_A": 3.3, "percent_of_the_bulk's_bonds_lost": 35, "mean_change_in_a_bond's_length_percent": -3.2, "widest_distance_across_between_nuclei_A": 5.8, "percent_of_atoms_that_lost_a_bond": 89, "percent_of_the_conductance_on_those": 94}, "structure_in_r²SCAN": {"repeat_A": [[3.1728, 0.0, 0.0]], "currents'_directions": {"[100]": [1.0, 0.0, 0.0]}, "atoms_A": [["W", 0.0, 4.325, 7.491], ["W", 1.586, 6.532, 7.491], ["W", 1.586, 4.325, 9.699], ["W", 1.586, 4.325, 5.284], ["W", 1.586, 2.118, 7.491], ["W", 0.0, 6.384, 9.55], ["W", 0.0, 6.384, 5.432], ["W", 0.0, 2.266, 9.55], ["W", 0.0, 2.266, 5.432]]}, "run_times": ["r²SCAN relaxation of a bulk crystal, in VASP, 2 runs (1 atoms): 13 to 32 s each on 16 vCPUs (AMD EPYC, Intel Xeon).", "r²SCAN bands of a bulk crystal, in VASP (1 atoms): 272 s on 16 vCPUs (AMD EPYC).", "PBEsol relaxation of a bulk crystal, in VASP, 2 runs (1 atoms): 5 to 12 s each on 16 vCPUs (AMD EPYC).", "PBEsol bands of a bulk crystal, in VASP (1 atoms): 67 s on 16 vCPUs (Intel Xeon).", "RPBE relaxation of a bulk crystal, in VASP, 2 runs (1 atoms): 11 to 16 s each on 16 vCPUs (AMD EPYC, Intel Xeon).", "RPBE bands of a bulk crystal, in VASP (1 atoms): 48 s on 16 vCPUs (Intel Xeon).", "PBEsol bands with spin–orbit coupling of a bulk crystal, in VASP (1 atoms): 193 s on 16 vCPUs (Intel Xeon).", "PBEsol relaxation of a wire, in VASP, 2 runs (9 atoms): 88 to 122 s each on 16 vCPUs (Intel Xeon).", "r²SCAN relaxation of a wire, in VASP (9 atoms): 134 s on 16 vCPUs (AMD EPYC).", "r²SCAN single point of a wire, in VASP, 4 runs (9 atoms): 287 to 1,365 s each on 16 vCPUs (Intel Xeon).", "r²SCAN bands of a wire, in VASP (9 atoms): 1,149 s on 16 vCPUs (AMD EPYC).", "r²SCAN single point of a bulk crystal, in VASP (1 atoms): 45 s on 16 vCPUs (Intel Xeon).", "PBEsol bands of a wire, in VASP (9 atoms): 401 s on 16 vCPUs (Intel Xeon).", "PBEsol single point of a bulk crystal, in VASP (1 atoms): 21 s on 16 vCPUs (AMD EPYC).", "RPBE bands of a wire, in VASP (9 atoms): 524 s on 16 vCPUs (AMD EPYC).", "RPBE single point of a bulk crystal, in VASP (1 atoms): 20 s on 16 vCPUs (AMD EPYC).", "PBEsol bands with spin–orbit coupling of a wire, in VASP (9 atoms): 2,021 s on 16 vCPUs (AMD EPYC)."]}